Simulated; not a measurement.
{"property": "adsorption energy beyond DFT", "adsorbate": "CO", "adsorbate_name": "carbon monoxide", "adsorbate_formula": "CO", "surface": "bare TiN(100)", "series": ["Adsorption of light diatomic gases on bare TiN(100), changing the molecule", "Adsorption of CO on the bare (100) faces of cubic nitrides and carbides, changing the compound", "Adsorption of CO on the metals, nitrides and oxides that meet in selective deposition, changing the surface"], "definition": "The energy of the slab with one adsorbate, less those of the relaxed clean slab and the free adsorbate, so that a negative one means binding. It has no zero-point, thermal or spin–orbit term.", "slab": "The slab was cut from the bulk crystal, with 4 atomic layers. The lowest 2 are held at the bulk's places. Its cell has 52 Ti and 52 N, and one adsorbate on one side, which is 0.86 per nm².", "structures": "A value beyond DFT is from single points on r²SCAN+rVV10's lattice and structures, and not at its own minimum. The structure with the adsorbate is the lowest found in which it stays whole, from poses that learned potentials proposed. Its C is bonded to 1 Ti of the surface.", "methods": {"RPA": "Exact exchange and the RPA's correlation on PBEsol's orbitals, with PAW, cutoffs of 570 eV for the orbitals and 200 eV for the response, and the DFT code's own corrections for that cutoff and for the mesh. It takes the whole slab, without spin, in a cell 22 Å high, with a shifted 2×2 mesh, and the free adsorbate in a box. The slab has Fermi–Dirac smearing of 0.1 eV.", "the functionals": "Plane-wave PAW DFT, with a dipole correction and Gaussian smearing of 0.2 eV, extrapolated to none. r²SCAN+rVV10 relaxed the slabs at a cutoff of 570 eV with a shifted 2×2 mesh, and their energies are single points with a Γ-centred 3×3 mesh. rev-vdW-DF2, vdW-DF2 and RPBE each relaxed the lowest structure and its references again, with no search of its own (so a looser form may be lower in it) and with the slab scaled to its own lattice, at 510 eV (570 for vdW-DF2). The free adsorbate is in a box, at Γ with 0.01 eV of smearing. The DFT code's cutoffs are the middle of a smooth edge, and its single points have its search for lower electronic states. The slab's runs have no spin."}, "known_errors": {"beyond DFT": "This sort of face and adsorbate is unchecked against measurements. In tests of convergence alone, a finer mesh or a higher response cutoff moved the RPA by 0.01 eV (1%) on average.", "the functionals": "Against 5 measured energies of small molecules on RuO₂, IrO₂ and TiN, r²SCAN+rVV10 failed our check. It missed them by 0.47 eV on average (41% of their mean), mostly binding too strongly. The other methods' errors in the energies were 31% in rev-vdW-DF2, 17% in vdW-DF2 and 36% in RPBE. Against the RPA on its own structures, on Cu, Ru, Mo and TiN, r²SCAN+rVV10 bound molecules more strongly by 0.42 eV on average (44%, in 38 cases), and atoms and radicals by 0.45 eV (12%, in 17). rev-vdW-DF2 did so by 21% and 13%. In 70 random cases, two searches that were at least as thorough as this one differed by over 0.05 eV in five (by up to 1.2 eV, or about 50%), and in a sixth only one of them found a minimum with the molecule whole. So a lower structure is missed in a few per cent or more. In 25 cases, 1.3 to 2 times the area moved the energy by 0.02 eV on average (1%), and 0.19 at most. On ten metallic faces two more held layers moved CO's and O's energies by 0.06 eV on average (2%), and by 0.13 at most. "}, "doubts": ["Some of these results are doubtful; see the notes after them."], "adsorption_energy_eV": {"RPA": -0.42, "r²SCAN+rVV10": -0.94, "rev-vdW-DF2": -0.86, "vdW-DF2": -0.75, "RPBE": -0.51}, "agreement": "All the methods agree on the sign.", "structure": {"about": "In Å, from the slab's nearest atom, with z along the outward normal.", "cell_ang": [[10.77, 0.0, 0.0], [0.0, 10.77, 0.0], [0.0, 0.0, 23.0]], "adsorbate": ["C 0.00 -0.02 2.14", "O 0.00 -0.04 3.28"], "nearest_atoms_of_the_slab": ["Ti 0.00 0.00 0.00", "N 0.42 -2.10 0.02", "N -2.10 -0.42 0.02", "N 2.10 0.42 0.02", "N -0.42 2.10 0.02", "Ti -1.66 -2.49 -0.12", "Ti 2.49 -1.66 -0.12", "Ti -2.49 1.66 -0.12", "Ti 1.66 2.49 -0.12", "N 0.00 0.00 -2.14"]}, "notes_on_the_results": {"doubts": ["In the runs for the RPA, the DFT code warned of density in vacuum.", "In r²SCAN+rVV10, the DFT code gave the warning density_in_vacuum for the slab with the adsorbate.", "In rev-vdW-DF2, the DFT code gave the warning density_in_vacuum for the slab with the adsorbate.", "In RPBE, the DFT code gave the warning density_in_vacuum for the slab with the adsorbate."]}, "run_times": ["the RPA on PBEsol's orbitals, in the DFT code (106 atoms): 220 s on one H200.", "the RPA on PBEsol's orbitals, in the DFT code (104 atoms): 227 s on one H100.", "the RPA on PBEsol's orbitals, for the free adsorbate, in the DFT code (2 atoms): 14 s on one H200."]}